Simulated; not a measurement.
{"material": "amorphous SiO₂/largely crystalline HfO₂ with an oxide layer of 75% Sr and 25% Sn", "family": "dipole layers between amorphous silica and largely crystalline hafnia", "design": {"dopant": "Sr", "codopant": "Sn", "share": 25}, "added_cations_1e14_per_cm2": {"Sn": 1.81, "Sr": 5.44}, "method": "Learned potentials made this structure. NEP89 quenched the two films, and PET-MAD relaxed them, and then, with every mass set to 25 u, melted the middle of the stack at 5000 K, held it at 3200 K for 4.5 ps, cooled it to 1400 K in 9 ps and then to 100 K, and relaxed it. r²SCAN at 500 eV (PAW, Γ point, dipole correction) then relaxed it for up to 12 steps, towards 0.12 eV/Å. Atoms tagged 0 stayed where the potentials put them, and those tagged 2 moved as one body. The undoped stacks' and crystalline oxides' values were calculated beforehand in the DFT code, with the same PAW files. A threshold shift is the vacuum step of a blank, which is the same stack with a layer of HfO₂, less this stack's.", "check_against_measurements": "This method missed its check: for six elements, differences between mean shifts were 0.32 V off, where 0.25 was allowed and predicting no change gives 0.44. That supports a large change's direction, and not its size. The other quantities are unchecked. No measured shift was compared for Sn. Measured with Sr alone, in other stacks: the most negative of five caps of unknown dose (Kirsch et al., Applied Physics Letters, 2008), whose shifts were 0.25 to 0.6 V in size (Sivasubramani et al., VLSI Symposium 2007).", "limits": "There is no silicon channel, gate metal or fixed charge, and the layer was put at the interface by hand. The potentials have no explicit long-range electrostatics. PET-MAD's energies favour large dipoles more than r²SCAN's do, so it probably exaggerates differences between layers. The slab's free faces can set its gap. The melt's height is fixed by an assumed volume for each oxide, which the added thickness mostly repeats.", "note": "This is one small glass. Its step scatters from glass to glass by 0.6 to 1.2 V, depending on the layer, so only the mean of many is a prediction. A state's shares are as the DFT code divides it among the atoms, and another division would give other shares.", "zero_of_the_shifts": "The blank only adds HfO₂ to HfO₂, which should shift nothing, yet its vacuum step lies 0.26 ± 0.05 V from that of the stack with no layer, for an unknown cause. So the zero of these shifts is unsure by about that much, and those from the blank were mostly more negative than the measured ones.", "threshold_shift_of_all_cells_V": {"mean": -0.89, "standard_error": 0.088, "cells": 121, "mean_from_the_stack_with_no_layer": -0.623}, "r2SCAN": {"vacuum_step_hafnia_less_silica_eV": -1.319, "slab_gap_eV": 2.925, "highest_filled_state_shares": {"O": 0.94, "Si": 0.04, "Hf": 0.0, "Sr": 0.02, "Sn": 0.0}, "lowest_empty_state_shares": {"O": 0.61, "Si": 0.05, "Hf": 0.03, "Sr": 0.07, "Sn": 0.25}, "threshold_shift_V": -0.587, "largest_force_left_eV_per_angstrom": 0.078, "dopants": {"Sn": {"effective_coordination_number": 4.38, "oxygen_bond_angstrom": 1.989, "share_of_its_oxygens_on_Si": 0.62, "share_of_its_oxygens_on_Hf": 0.38}, "Sr": {"effective_coordination_number": 4.41, "oxygen_bond_angstrom": 2.45, "share_of_its_oxygens_on_Si": 0.48, "share_of_its_oxygens_on_Hf": 0.65}}, "Si_O_Si_bridges": 41, "oxygens_on_one_Si": 14, "O_O_bonds": 0}, "structure_from_the_learned_potentials": {"cell_angstrom": [10.5, 10.5, 29.0], "elements": "O O O O O Si O Si O O O O Si O Si O Si O Si O O O O Si O Si Si Si O Si O O O Si O Si Si O Si Si O O Si O O Si O Si O O O O O O O Si Si O O O O Si O O O O O O Si O O Si O Hf O O O O Hf Hf O O Hf O O Hf O O Hf O Hf O O O O O Hf O Hf O O O O O O O Hf O O O Hf Hf Hf O O Hf O Hf Hf O O O Hf Hf Hf O O O O O O Hf Hf Hf O O Hf O O O O O O Hf O O O Sr O Sr O Sr Sn Sr Sr Sr O O O O Sn O", "tags": "000101110101011001100000000101101110000000101101110011000101111110111101122221211211221121212222121122221221211221121212221111222112111211111212111111111111111111", "positions_angstrom": [[1.98, 3.914, 7.855], [7.871, 2.614, 7.972], [5.545, 5.747, 6.477], [5.326, 8.237, 10.37], [4.013, 0.08, 5.896], [6.301, 10.313, 12.997], [2.546, 4.139, 12.079], [7.563, 4.059, 11.972], [9.98, 6.447, 5.095], [3.427, 7.668, 12.05], [4.756, 4.007, 8.244], [6.105, 3.386, 12.413], [0.583, 4.335, 8.584], [7.377, 9.583, 9.524], [4.168, 8.869, 11.307], [0.914, 9.46, 8.834], [7.845, 2.907, 6.358], [7.124, 9.174, 13.762], [2.056, 10.458, 9.457], [8.814, 4.104, 5.836], [8.344, 1.584, 5.522], [6.611, 7.559, 8.154], [1.002, 4.284, 5.441], [5.262, 9.753, 6.513], [1.362, 9.98, 6.32], [8.335, 0.04, 6.044], [10.143, 5.045, 5.935], [2.11, 7.582, 13.001], [5.351, 8.254, 5.889], [6.739, 4.162, 16.549], [8.408, 3.46, 13.274], [2.798, 0.661, 8.148], [7.948, 3.386, 10.483], [8.222, 10.386, 10.656], [5.98, 1.119, 13.952], [9.176, 7.733, 5.733], [5.084, 4.227, 6.675], [10.095, 8.07, 7.03], [2.203, 3.553, 6.267], [0.196, 9.522, 7.385], [6.27, 3.27, 6.107], [4.989, 9.603, 8.1], [5.607, 2.692, 13.818], [9.394, 0.018, 7.3], [9.421, 9.594, 11.388], [2.956, 2.586, 12.541], [2.123, 1.965, 5.962], [1.258, 4.973, 11.578], [1.266, 8.987, 12.963], [0.002, 3.562, 14.95], [6.756, 10.362, 6.384], [8.835, 9.25, 5.116], [1.171, 6.474, 12.186], [6.128, 3.374, 15.224], [10.26, 2.956, 8.757], [2.582, 0.539, 6.549], [6.294, 7.138, 6.606], [3.145, 9.634, 10.319], [7.734, 7.048, 5.925], [4.862, 9.809, 12.421], [8.92, 1.114, 9.913], [9.765, 4.253, 13.632], [6.698, 3.095, 17.821], [1.68, 1.738, 13.154], [1.246, 0.884, 10.503], [10.331, 5.324, 7.538], [3.813, 1.895, 11.433], [0.943, 5.038, 9.994], [8.785, 2.579, 9.31], [7.658, 5.616, 11.892], [3.7, 4.014, 5.858], [6.063, 8.76, 9.049], [8.894, 1.097, 16.34], [1.744, 7.39, 22.377], [5.242, 0.707, 23.905], [10.494, 1.02, 22.079], [5.24, 3.514, 23.843], [10.297, 5.423, 18.355], [8.745, 2.14, 22.372], [7.039, 3.654, 19.817], [1.577, 0.997, 16.233], [1.742, 0.707, 23.9], [3.322, 3.635, 19.767], [8.272, 4.639, 16.61], [5.245, 8.767, 23.851], [5.245, 7.391, 22.382], [3.216, 10.319, 17.997], [3.736, 5.255, 18.639], [3.495, 10.055, 23.477], [1.844, 7.641, 20.299], [10.495, 10.057, 23.475], [8.62, 2.334, 20.092], [3.493, 1.021, 22.085], [8.744, 5.954, 23.902], [5.239, 5.953, 23.905], [6.998, 8.799, 21.9], [1.72, 1.153, 18.378], [10.493, 6.273, 22.083], [8.924, 1.074, 18.406], [5.18, 7.623, 20.182], [1.742, 5.953, 23.898], [3.493, 6.274, 22.082], [1.74, 3.514, 23.838], [6.993, 6.275, 22.09], [0.032, 10.432, 18.18], [3.487, 3.543, 21.888], [10.491, 4.803, 23.467], [5.222, 10.185, 19.861], [10.493, 8.794, 21.897], [8.722, 4.838, 20.079], [10.442, 3.82, 19.759], [3.49, 4.804, 23.469], [5.242, 2.139, 22.376], [10.494, 2.546, 18.207], [5.67, 5.408, 16.672], [6.995, 10.057, 23.481], [5.202, 2.745, 20.162], [1.742, 2.139, 22.369], [6.974, 9.223, 19.725], [1.747, 8.765, 23.846], [8.742, 3.515, 23.841], [10.488, 3.545, 21.884], [1.8, 6.38, 18.594], [5.194, 6.652, 18.347], [0.128, 9.057, 19.754], [8.806, 10.146, 19.972], [6.992, 3.548, 21.89], [6.994, 1.024, 22.091], [8.745, 8.766, 23.854], [9.106, 7.141, 16.721], [7.207, 0.014, 18.068], [6.992, 4.804, 23.474], [8.447, 6.386, 18.652], [3.486, 9.123, 19.722], [8.808, 7.634, 20.124], [8.748, 0.708, 23.902], [10.107, 5.539, 16.221], [1.722, 2.359, 20.205], [6.619, 5.484, 19.162], [6.9, 7.873, 18.125], [1.584, 5.717, 16.633], [3.502, 8.797, 21.895], [3.969, 2.92, 13.894], [8.745, 7.393, 22.383], [2.444, 7.233, 14.506], [7.108, 0.442, 11.705], [1.656, 4.884, 19.995], [5.309, 2.489, 9.788], [1.767, 10.236, 20.035], [2.045, 8.901, 16.225], [9.865, 0.446, 13.781], [3.418, 4.414, 15.94], [0.578, 0.203, 12.238], [7.945, 9.244, 16.061], [5.152, 1.199, 17.906], [8.784, 7.503, 12.594], [3.467, 7.742, 18.076], [0.659, 7.981, 18.146], [0.017, 4.157, 12.221], [3.156, 2.662, 18.011], [10.488, 1.558, 15.267], [9.665, 5.771, 14.206]]}, "structure_after_r2SCAN": {"cell_angstrom": [10.5, 10.5, 29.0], "elements": "O O O O O Si O Si O O O O Si O Si O Si O Si O O O O Si O Si Si Si O Si O O O Si O Si Si O Si Si O O Si O O Si O Si O O O O O O O Si Si O O O O Si O O O O O O Si O O Si O Hf O O O O Hf Hf O O Hf O O Hf O O Hf O Hf O O O O O Hf O Hf O O O O O O O Hf O O O Hf Hf Hf O O Hf O Hf Hf O O O Hf Hf Hf O O O O O O Hf Hf Hf O O Hf O O O O O O Hf O O O Sr O Sr O Sr Sn Sr Sr Sr O O O O Sn O", "tags": "000101110101011001100000000101101110000000101101110011000101111110111101122221211211221121212222121122221221211221121212221111222112111211111212111111111111111111", "positions_angstrom": [[1.98, 3.914, 7.855], [7.871, 2.614, 7.972], [5.545, 5.747, 6.477], [5.386, 8.328, 10.402], [4.013, 0.08, 5.896], [6.147, 10.366, 12.874], [2.358, 4.302, 12.243], [7.321, 4.078, 11.802], [9.98, 6.447, 5.095], [3.346, 7.672, 11.896], [4.756, 4.007, 8.244], [5.899, 3.315, 12.18], [0.583, 4.335, 8.584], [7.417, 9.613, 9.423], [4.121, 8.901, 11.238], [0.914, 9.46, 8.834], [7.845, 2.907, 6.358], [6.921, 9.175, 13.592], [2.018, 10.488, 9.447], [8.814, 4.104, 5.836], [8.344, 1.584, 5.522], [6.611, 7.559, 8.154], [1.002, 4.284, 5.441], [5.262, 9.753, 6.513], [1.362, 9.98, 6.32], [8.335, 0.04, 6.044], [10.143, 5.045, 5.935], [2.052, 7.676, 12.881], [5.351, 8.254, 5.889], [6.253, 4.264, 16.363], [8.195, 3.473, 13.07], [2.798, 0.661, 8.148], [7.872, 3.472, 10.365], [8.174, 10.416, 10.611], [5.866, 1.162, 13.836], [9.176, 7.733, 5.733], [5.084, 4.227, 6.675], [10.095, 8.07, 7.03], [2.203, 3.553, 6.267], [0.196, 9.522, 7.385], [6.27, 3.27, 6.107], [4.989, 9.603, 8.1], [5.433, 2.714, 13.64], [9.394, 0.018, 7.3], [9.333, 9.597, 11.37], [2.754, 2.667, 12.425], [2.123, 1.965, 5.962], [1.12, 5.097, 11.563], [1.308, 9.127, 12.996], [-0.362, 3.655, 14.83], [6.756, 10.362, 6.384], [8.835, 9.25, 5.116], [1.026, 6.616, 12.126], [5.974, 3.527, 14.93], [10.26, 2.956, 8.757], [2.582, 0.539, 6.549], [6.294, 7.138, 6.606], [3.149, 9.672, 10.237], [7.734, 7.048, 5.925], [4.669, 9.9, 12.377], [8.898, 1.183, 9.976], [9.491, 4.326, 13.469], [6.178, 3.153, 17.585], [1.479, 1.844, 13.011], [1.151, 0.863, 10.475], [10.331, 5.324, 7.538], [3.519, 2.088, 11.198], [0.964, 5.08, 9.963], [8.767, 2.616, 9.302], [7.296, 5.637, 11.769], [3.7, 4.014, 5.858], [6.084, 8.783, 9.029], [8.277, 1.222, 16.119], [1.151, 7.479, 22.129], [4.648, 0.796, 23.657], [9.9, 1.11, 21.83], [4.647, 3.603, 23.594], [9.803, 5.535, 18.129], [8.151, 2.229, 22.124], [6.459, 3.749, 19.585], [1.029, 0.998, 16.059], [1.148, 0.797, 23.652], [2.745, 3.714, 19.527], [7.744, 4.845, 16.557], [4.652, 8.856, 23.603], [4.652, 7.48, 22.133], [2.645, 10.381, 17.774], [3.196, 5.366, 18.482], [2.901, 10.145, 23.228], [1.273, 7.717, 20.051], [9.902, 10.147, 23.226], [8.043, 2.429, 19.867], [2.9, 1.111, 21.836], [8.151, 6.044, 23.654], [4.646, 6.043, 23.656], [6.404, 8.888, 21.651], [1.142, 1.218, 18.176], [9.9, 6.363, 21.834], [8.306, 1.172, 18.21], [4.616, 7.709, 19.922], [1.149, 6.043, 23.65], [2.9, 6.364, 21.834], [1.147, 3.604, 23.589], [6.4, 6.364, 21.841], [-0.598, 10.526, 17.967], [2.894, 3.633, 21.639], [9.898, 4.892, 23.219], [4.639, 10.266, 19.627], [9.9, 8.884, 21.648], [8.16, 4.922, 19.793], [9.89, 3.902, 19.512], [2.896, 4.893, 23.22], [4.649, 2.229, 22.127], [9.909, 2.635, 17.936], [5.104, 5.441, 16.417], [6.402, 10.146, 23.232], [4.629, 2.828, 19.919], [1.149, 2.228, 22.121], [6.386, 9.288, 19.484], [1.154, 8.854, 23.598], [8.149, 3.605, 23.593], [9.895, 3.634, 21.636], [1.275, 6.469, 18.366], [4.631, 6.727, 18.096], [-0.464, 9.141, 19.509], [8.196, 10.239, 19.76], [6.398, 3.638, 21.641], [6.4, 1.114, 21.843], [8.152, 8.856, 23.606], [8.63, 7.264, 16.463], [6.613, 0.09, 17.839], [6.398, 4.894, 23.225], [7.881, 6.448, 18.388], [2.912, 9.202, 19.48], [8.23, 7.716, 19.866], [8.155, 0.797, 23.654], [9.623, 5.652, 16.045], [1.098, 2.451, 19.98], [6.042, 5.565, 18.925], [6.354, 7.931, 17.856], [1.085, 5.94, 16.342], [2.909, 8.887, 21.647], [3.806, 2.88, 13.739], [8.152, 7.483, 22.134], [2.476, 7.232, 14.344], [6.95, 0.437, 11.559], [1.091, 4.966, 19.758], [5.182, 2.353, 9.671], [1.182, 10.316, 19.807], [1.552, 8.972, 15.995], [9.615, 0.537, 13.641], [2.95, 5.007, 15.121], [0.449, 0.261, 12.218], [7.481, 9.317, 15.92], [4.557, 1.297, 17.681], [8.397, 7.529, 12.443], [2.931, 7.83, 17.81], [0.15, 8.109, 17.902], [-0.179, 4.303, 12.099], [2.568, 2.688, 17.848], [9.938, 1.67, 15.21], [9.303, 5.844, 14.0]]}, "run_times": ["melt and quench of 2 cells with the learned potential PET-MAD, 64 runs (162 atoms): 2,131 to 4,715 s each on 4 vCPUs (AMD EPYC, Intel Xeon).", "r²SCAN relaxation, 127 runs (162 atoms): 116 to 2,075 s each on 16 vCPUs (AMD EPYC, Intel Xeon).", "HSE06 single point, 3 runs (162 atoms): 518 to 958 s each on 16 vCPUs (AMD EPYC)."]}